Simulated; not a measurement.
{"formula": "Ca2Rh4Sn3", "space_group": "Cmce", "property": "plasma frequency and Fermi velocity", "method": {"name": "r²SCAN", "program": "The DFT code and BoltzTraP2 26.3.1", "known_error": "In our tests on 28 metals, its plasma frequencies missed the measured ones by 13% in the median and were mostly too high, most of all in the magnets Fe and FeSn, at 1.7 and 2.6 times the measured."}, "notes": ["BoltzTraP2 interpolated the bands from 707 irreducible k-points. The sums over the Fermi surface are at 300 K, without spin–orbit coupling. The plasma frequency is Drude's, unscreened. All electrons are taken to have one mean free path λ, which isn't calculated. Correlations that make electrons heavier are left out."], "structure": {"cell": {"a": 6.041, "b": 15.889, "c": 7.373}, "sites": [["Ca", "8f", 0, 0.1007, 0.4191], ["Rh", "8e", 0.25, 0.4306, 0.25], ["Rh", "8f", 0, 0.1728, 0.0226], ["Sn", "4a", 0, 0, 0], ["Sn", "8e", 0.25, 0.2658, 0.25]], "relaxed_in": "r²SCAN", "starting_structure": "a calculated one from the Open Quantum Materials Database"}, "values": {"plasma_frequency_eV": 2.61, "rms_fermi_velocity_1e5_m_per_s": 3.68, "resistivity_times_mean_free_path_1e-16_ohm_m2": 28.1, "lowest_plasma_frequency_eV": 2.51, "highest_plasma_frequency_eV": 2.72, "resistivity_times_mean_free_path_along_best_axis_1e-16_ohm_m2": 27.1, "resistivity_times_mean_free_path_along_worst_axis_1e-16_ohm_m2": 29.8}, "ground_state": {"method": "r²SCAN", "program": "dft", "energy_above_hull_meV_per_atom": 1, "magnetic_order": "none"}, "notes_on_the_results": {"notes": ["The plasma frequency is 2.72 eV along b, 2.60 along c and 2.51 along a, with a root mean square of 2.61. On their own k-mesh, these sums have 0.38 states per eV and atom at the Fermi level.", "The resistivity times λ is 27.1 × 10⁻¹⁶ Ω m² along b, 27.5 along c and 29.8 along a, with a harmonic mean of 28.1."]}, "run_times": {"this_property": ["r²SCAN single point with band energies, 7 runs (18 atoms, 144 k-points): from 14 s (bands at 50 k-points) to 2.5 min (bands at 320 k-points) on 16 vCPUs, summing to 9.0 min.", "BoltzTraP2, band interpolation and Boltzmann transport, 4 runs (18 atoms, 9 bands): from 3 s (50 irreducible k-points) to 5 s (707 irreducible k-points) on 4 vCPUs, summing to 14 s.", "Together these used 2.4 vCPU-hours."]}}